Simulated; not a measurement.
{"formula": "Fe7Al", "space_group": "I4/mmm", "property": "dilute substitutional solute", "of": {"solute": "Ga"}, "method": {"name": "r²SCAN supercell, relaxed in a fixed cell and corrected for its strain", "program": "dft", "known_error": "In pure non-magnetic metals, plain r²SCAN missed 22 measured heats of solution by 0.13 eV on average and up to 0.5, 32 changes of volume by 0.6 Å³ and up to 3.8, with transition metals' the worst, and 18 bindings with a vacancy by 0.07 eV and up to 0.2, and all three heats at saturation were 0.3 to 0.7 eV too high; no compound was checked; no magnet was checked in this functional."}, "notes": ["One atom of Ga took the place of one of Al or Fe in a ferromagnetic supercell of 72 atoms that repeats every 10.4 Å, and the atoms were relaxed in the fixed cell. Each of four unlike sites was calculated.", "An element's sites are numbered in the order in which the structure lists them.", "The remaining notes are on the crystal's structure and ground state.", "r²SCAN puts the magnetic metals Cr, Fe and Co too low in energy beside many of their compounds, so one that has been made can seem unstable, most of all where that element is among its competing phases.", "r²SCAN can give a metal moments that are too large, or that the real one lacks, and can choose the wrong order."], "values": {"replaces": "Al", "heat_of_solution_from_its_element_eV": -0.56, "chemical_potential_of_the_replaced_atom_for_that_heat_from_its_element_eV": -0.83, "heat_of_solution_at_saturation_eV": -0.02, "change_of_volume_Å3_per_solute_atom": 0.1, "solute_moment_μB": -0.1}, "structure": {"cell": {"a": 4.067, "c": 11.473}, "sites": [["Fe", "2a", 0, 0, 0], ["Fe", "4e", 0, 0, 0.2523], ["Fe", "8g", 0, 0.5, 0.1286], ["Al", "2b", 0, 0, 0.5]], "relaxed_in": "r²SCAN", "starting_structure": "a calculated one from the Alexandria database"}, "ground_state": {"method": "r²SCAN", "program": "dft", "energy_above_hull_meV_per_atom": 5, "magnetic_order": "ferromagnetic"}, "notes_on_the_results": {"notes": ["Its heat of solution on Al is −0.56 eV, counted from α-Ga (space group Cmce), so dissolving it gives off heat. That is for the growth of the host that favours the solute most, with a chemical potential, counted from the element at 0 K, of −0.83 eV for Al, in equilibrium with elemental Fe and solid Fe₅Al (structure by analogy). The heat would be −0.39 eV on Fe2, −0.09 eV on Fe3 and 0.09 eV on Fe1, in the growth that favours each. At saturation the heat on Al is −0.02 eV, with chemical potentials, counted from the elements at 0 K, of −0.54 eV for Ga and −0.83 eV for Al, in equilibrium with solid Fe₅Al (structure by analogy) and solid Fe₅Ga (structure by analogy). That heat depends on how stable solid Fe₅Al and solid Fe₅Ga really are, for which only a predicted structure was used. With little or no cost even then, it may dissolve far beyond the dilute limit, or form a compound that isn't listed.", "With the Ga on Al, relaxing moves the nearest atoms: 14 Fe by under 0.01 Å. The Ga stays on the site, and as nearest neighbours has 14 Fe at 2.51 to 2.89 Å. By the cell's stress and the host's bulk modulus, each atom of Ga would hardly change the crystal's volume, by 0.1 Å³. The Ga has a moment of 0.12 μB, against the host's. It changes the crystal's net moment by +0.17 μB.", "On Fe2 the Ga would change the volume by +3.1 Å³, has a moment of 0.11 μB against the host's, and has 13 Fe at 2.48 to 2.84 Å and 1 Al at 3.05 Å. On Fe3 it would change the volume by +2.4 Å³, has next to no moment, and has 12 Fe at 2.48 to 2.96 Å and 2 Al at 2.60 Å. On Fe1 it would change the volume by +5.1 Å³, has a moment of 0.11 μB against the host's, and has 10 Fe at 2.53 to 2.85 Å and 4 Al at 2.94 Å.", "No site between the atoms was calculated. Each cell was relaxed again after the Ga had been pushed 0.3 Å off its place, so that no symmetry could hold it. That gained no more than 0.02 eV. A lower form may still have been missed. Zero-point motion and the entropy of vibrations are left out."]}, "run_times": {"this_property": ["Choice of a supercell: 2 s on 16 vCPUs (AMD EPYC).", "r²SCAN single point (8 atoms, 1,728 k-points, spin-polarised): 38 s on 4 vCPUs (Intel Xeon 6975P-C).", "r²SCAN single point, 6 runs (spin-polarised): from 15 s (8 atoms, 1,728 k-points) to 7.0 min (72 atoms, 192 k-points) on 16 vCPUs, summing to 20 min.", "r²SCAN relaxation in a fixed cell, 12 runs (72 atoms, 3×3×3 k-mesh, spin-polarised): from 53 s (4 steps) to 9.7 min (5 steps) on 16 vCPUs, summing to 46 min.", "Together these used 18 vCPU-hours.", "Its runs, timed or not, include those on the perfect crystal, but not any shared ones behind its elements' energies and its competing phases."]}}